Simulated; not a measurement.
{"formula": "Na4MgSi2Se6", "space_group": "C2", "property": "effective masses", "method": {"name": "r²SCAN without spin–orbit coupling or phonons, as the bare bands' conductivity masses, averaged over each edge's carriers at 300 K", "program": "The DFT code and BoltzTraP2 26.3.1", "known_error": "In our tests against HSE06 with spin–orbit coupling, r²SCAN's mean masses were 8% off for the electrons of 12 semiconductors and 13% off for the holes of nine, which were mostly too light."}, "notes": ["A carrier's mass is the harmonic mean over directions.", "The distance to the next band is the least at one k-point, among the states within 0.1 eV of the edge.", "Coordinates of k are in the reciprocal axes of the conventional cell.", "The remaining notes are on the crystal's structure and ground state.", "The gap in r²SCAN is typically 20 to 30% too narrow, by our tests."], "structure": {"cell": {"a": 7.655, "b": 11.856, "c": 7.052, "beta": 106.79}, "sites": [["Na", "2a", 0, 0, 0], ["Na", "2a", 0, 0.3125, 0], ["Na", "2a", 0, 0.6369, 0], ["Na", "2b", 0, 0.4664, 0.5], ["Mg", "2b", 0, 0.8257, 0.5], ["Si", "4c", 0.1584, 0.1507, 0.5543], ["Se", "4c", 0.2298, 0.9856, 0.7305], ["Se", "4c", 0.2313, 0.8041, 0.2553], ["Se", "4c", 0.2355, 0.6598, 0.7153]], "relaxed_in": "r²SCAN", "starting_structure": "a calculated one from the Materials Project"}, "values": {"electron_mass_mₑ": 0.79, "electron_masses_by_direction_mₑ": {"along b": 0.5, "at 5° from [101]": 0.65, "along [10−1]": 4.0}, "electron_density_of_states_mass_mₑ": 1.3, "effective_density_of_conduction_states_at_300_K_per_cm3": 3.6e+19, "conduction_bottom_at": "zone-boundary point k = (0, 0, 0.5)", "distance_to_the_next_conduction_band_eV": 0.51, "hole_mass_mₑ": 2.5, "hole_masses_by_direction_mₑ": {"at 6° from a": 1.1, "along b": 4.0, "at 6° from the normal to the ab plane": 12}, "hole_density_of_states_mass_mₑ": 5.6, "effective_density_of_valence_states_at_300_K_per_cm3": 3.3e+20, "valence_top_at": "near k = (0.33, 0, 0.08)", "distance_to_the_next_valence_band_eV": 0.1}, "ground_state": {"method": "r²SCAN", "program": "dft", "energy_above_hull_meV_per_atom": 0, "magnetic_order": "none"}, "run_times": {"this_property": ["r²SCAN single point with band energies, 6 runs (13 atoms, 30 k-points): from 16 s (bands at 55 k-points) to 33 s (bands at 320 k-points) on 16 vCPUs (AMD EPYC), summing to 2.7 min.", "r²SCAN single point with band energies (13 atoms, 30 k-points, bands at 1 k-point): 12 s on 4 vCPUs (AMD EPYC).", "BoltzTraP2, band interpolation and Boltzmann transport (13 atoms, 5 bands, 635 irreducible k-points): 19 s on 4 vCPUs (AMD EPYC).", "Together these used 45 vCPU-minutes."]}}